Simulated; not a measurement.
{"material": "amorphous Si₂N₂O", "defect": "O in place of N", "method": "These results are calculated by density functional theory, in the hybrid HSE06 unless a key names another functional. The film is modelled by 6 periodic cells, with no surface, which were chosen from 32 for a low energy, a wide gap and few dangling bonds. First the learned potential PET-MAD-S 1.6 quenched 1 from the melt at about 60 K/ps, with springs to keep hot anions from pairing; learned NEP potentials quenched 5 from the melt at about 4 K/ps and a chosen density, with springs against gas molecules, and the learned PET-MAD-S 1.6 annealed those. r²SCAN then aged each by keeping whichever of over 100 local disturbances lowered it, and r²SCAN+rVV10 relaxed it to zero stress. Plain r²SCAN then relaxed its atoms once more. Each site is a random N atom of a cell. The film only relaxes about the defect, and isn't melted or annealed with it, so an impurity that was there during growth may be bonded otherwise. Our plane-wave PAW DFT code relaxed each charge at fixed volume and spin, first in r²SCAN (500 eV) from distorted starts and from the neighbouring charges' structures, and then in HSE06 (450 eV) from the best of those, at the k-point (¼, ¼, ¼), with Γ too for the band edges. Spin–orbit coupling and zero-point motion are left out. Charged cells have Kumagai and Oba's correction, and vertical levels that of Gake et al., both in our own code, with the film's dielectric constants from perturbation theory in r²SCAN, at Γ in one to three of its cells.", "known_error": "In our tests, mostly on vacancies, H and main-group guests in oxides and nitrides, a site's thermodynamic level in HSE06 moved by 0.05 eV in VASP at the same structures (root mean square), by 0.2 in a cell four times as large, and by 0.2 with 60% more starts, which moved a mean of six sites by 0.1. Most hardly moved, and a few by 1 eV or more. Those starts moved HSE06's vertical levels by 0.4 eV, and formation energies in both HSE06 and r²SCAN by 0.2, apart from two sites in Si₃N₄. Where we compared them, HSE06's gaps of such cells lay from about 1.5 eV under measured ones (SiO₂ and AlN) to about 1 over (Nb₂O₅), so whether a level near an edge is in a real film's gap isn't settled.", "check_against_measurements": "We found no measured level of an identified defect in an amorphous nitride. In HSE06, eleven vertical levels in amorphous oxides were 0.9 eV from measured absorption, photoemission and detrapping energies (root mean square), which misses our bar of 0.6, though an absorption also has the attraction that these leave out. The error in a change was 1.2 eV, against 2.1 for predicting none. HSE06's thermodynamic levels in two silicate glasses failed against redox potentials in melts: under 80% of pairs were in order, and changes were worse than predicting none. A melt compensates each charge and these cells don't, and the errors follow the defect's charge, by about 1 eV for each unit.", "warnings": ["Some of these results are doubtful; see the notes after them."], "definitions": "A level is the Fermi level at which two relaxed charges are equal in energy, whatever barrier lies between them. A vertical level keeps the atoms of its first charge, and has no attraction between electron and hole. Each method's edges are its own highest filled and lowest empty levels of the same cell with nothing added. They can be tail states, and they and the film's own traps can lie on the miscoordinated atoms that a fast quench leaves. U is the level at which a charge gains an electron less that at which it loses one. It is given only at sites where every carrier is on or beside the defect, so its mean needn't be the difference of the mean levels. A carrier counts as spread if under about half of it lies in a sphere of 15 atoms' volume. So small a cell can't hold a shallow, hydrogen-like state. A state with no unpaired electron is spin-restricted. Each method has its own state of each charge, which is the lowest that it found, except that one with a spread carrier has to be 0.7 eV lower to count, and one with a carrier trapped elsewhere 0.5 eV. Charges that weren't tried can be lower, as the film itself can trap further carriers. A bond is any contact within 0.45 Å of the covalent radii's sum that no third atom bridges at over 80°. Formation energies have the Fermi level at the method's own valence edge, and exchange atoms with O₂ molecules and N₂ molecules. They leave out what the glass itself gained, where undoing the defect shows a gain. An atom's spin or share is that in its Voronoi cell.", "charges_tried": ["+1", "0", "−1"], "site": "6 of 6", "place_angstrom": [6.39, 2.63, 0.89], "bonds_of_the_N_that_was_there_in_r2scan": "Si at 1.70, Si at 1.71, Si at 1.72 Å", "the_host_cells_atoms_by_number_of_bonds_in_r2scan": {"N": {"3": 44}, "O": {"2": 20, "3": 2}, "Si": {"4": 42, "5": 2}}, "structure_before_relaxing_made_from_the_r2scan_host": {"lattice_angstrom": [[10.602, 0.083, -0.054], [0.084, 11.062, -0.032], [-0.054, -0.032, 10.816]], "positions_angstrom": {"N1": [1.18, 4.73, 6.43], "N2": [1.58, 5.72, 3.87], "N3": [7.95, 3.45, 2.6], "N4": [0.71, 10.54, 4.69], "N5": [7.68, 6.04, 6.36], "N6": [5.09, 1.87, 3.32], "N7": [0.5, 0.35, 10.41], "N8": [1.75, 10.67, 7.6], "N9": [3.73, 3.99, 5.15], "N10": [10.57, 3.55, 3.62], "N11": [10.17, 7.51, 6.52], "N12": [0.47, 1.92, 6.33], "N13": [1.13, 6.64, 10.46], "N14": [5.77, 1.3, 9.47], "N15": [9.42, 2.08, 1.14], "N16": [5.32, 9.5, 9.59], "N17": [10.58, 5.58, 1.64], "N18": [3.13, 9.51, 5.32], "N19": [6.38, 7.42, 2.72], "N20": [7.07, 0.59, 7.64], "N21": [2.62, 10.17, 10.61], "N22": [6.09, 7.38, 8.45], "N23": [8.04, 8.15, 4.47], "N24": [5.72, 9.97, 3.44], "N25": [0.22, 8.9, 9.09], "N26": [7.38, 8.5, 0.16], "N27": [8.34, 10.9, 10.56], "N28": [8.08, 9.09, 7.98], "N29": [3.73, 8.57, 7.42], "N30": [8.54, 4.3, 10.58], "N31": [3.04, 10.73, 2.77], "N32": [9.77, 10.49, 6.89], "N33": [2.86, 6.34, 1.61], "N34": [1.71, 4.02, 0.22], "N35": [4.87, 0.29, 1.04], "N36": [4.46, 8.61, 1.33], "N37": [9.27, 6.07, 4.09], "N38": [8.59, 10.11, 2.65], "N39": [3.58, 7.42, 9.87], "N40": [3.68, 2.65, 10.72], "N41": [8.71, 1.93, 9.42], "N42": [9.44, 1.37, 3.97], "N43": [8.12, 6.32, 1.61], "O44": [0.46, 10.69, 2.09], "O45": [4.87, 2.58, 7.28], "O46": [5.35, 7.4, 5.78], "O47": [2.03, 2.79, 8.4], "O48": [5.41, 4.29, 3.02], "O49": [7.57, 10.56, 5.29], "O50": [3.0, 5.02, 9.05], "O51": [4.33, 0.14, 7.2], "O52": [5.16, 5.25, 7.16], "O53": [7.67, 3.92, 7.96], "O54": [6.46, 3.69, 5.6], "O55": [5.51, 6.3, 0.45], "O56": [1.63, 7.01, 8.02], "O57": [2.65, 6.65, 5.86], "O58": [9.03, 3.58, 5.77], "O59": [1.61, 8.43, 3.27], "O60": [1.81, 1.58, 1.53], "O61": [2.93, 3.52, 2.62], "O62": [3.9, 7.56, 3.81], "O63": [10.26, 3.92, 8.35], "O64": [10.0, 8.79, 0.72], "O65": [9.3, 6.73, 10.06], "Si66": [0.99, 6.46, 6.71], "Si67": [0.83, 3.27, 7.41], "Si68": [1.46, 5.56, 0.87], "Si69": [4.6, 0.22, 2.77], "Si70": [0.49, 0.11, 6.39], "Si71": [4.19, 3.35, 3.59], "Si72": [10.58, 5.25, 3.33], "Si73": [7.97, 6.9, 3.22], "Si74": [5.02, 3.87, 6.34], "Si75": [5.09, 8.48, 2.91], "Si76": [1.33, 10.3, 9.33], "Si77": [4.08, 7.1, 0.64], "Si78": [2.56, 2.9, 1.18], "Si79": [10.09, 2.6, 5.0], "Si80": [8.82, 3.58, 9.04], "Si81": [7.42, 0.81, 9.34], "Si82": [8.55, 9.61, 0.88], "Si83": [2.66, 3.58, 9.68], "Si84": [7.76, 4.31, 6.38], "Si85": [2.15, 9.88, 3.95], "Si86": [10.47, 7.86, 10.28], "Si87": [4.6, 8.18, 8.77], "Si88": [8.03, 3.11, 0.84], "Si89": [3.24, 10.12, 6.94], "Si90": [9.8, 8.94, 7.67], "Si91": [5.43, 1.14, 7.81], "Si92": [4.38, 9.95, 0.17], "Si93": [2.38, 5.04, 5.22], "Si94": [8.05, 10.49, 6.83], "Si95": [1.72, 11.09, 1.07], "Si96": [9.41, 2.57, 2.75], "Si97": [3.81, 7.97, 5.78], "Si98": [6.9, 8.67, 9.28], "Si99": [6.31, 2.99, 2.57], "Si100": [2.34, 6.48, 9.31], "Si101": [8.84, 7.02, 5.48], "Si102": [10.1, 10.91, 3.35], "Si103": [6.14, 6.57, 6.96], "Si104": [2.43, 7.05, 3.11], "Si105": [5.16, 1.74, 0.12], "Si106": [7.42, 9.69, 3.92], "Si107": [9.22, 5.72, 0.52], "Si108": [6.75, 7.16, 1.07], "Si109": [9.57, 1.02, 10.62], "O110": [6.39, 2.63, 0.89]}}, "gap_in_hse06_ev": 4.62, "gap_in_r2scan_ev": 3.67, "levels": [{"charges": "+1/0", "above_valence_edge_in_hse06_ev": 3.01, "below_conduction_edge_in_hse06_ev": 1.61, "above_valence_edge_in_r2scan_ev": 2.26, "notes_on_hse06": ["Here a carrier lies mainly on the film's atoms beyond the defect's first neighbours at charge 0, in a trap that the film has anyway or that the defect made."]}, {"charges": "0/−1", "above_valence_edge_in_hse06_ev": 3.5, "below_conduction_edge_in_hse06_ev": 1.12, "above_valence_edge_in_r2scan_ev": 2.92, "notes_on_hse06": ["Here a carrier lies mainly on the film's atoms beyond the defect's first neighbours at charge 0 and −1, in a trap that the film has anyway or that the defect made."]}], "states_in_hse06": [{"charge": "+1", "unpaired_electrons": 0, "lowest_of_the_charges_tried_at_fermi_levels": "below 3.01 eV", "formation_energy_in_hse06_ev": -4.13, "formation_energy_in_r2scan_ev": -3.48, "correction_included_in_hse06_ev": 0.28, "bonds_of_the_added_O": "Si at 1.72, Si at 1.73, Si at 1.88 Å", "unpaired_electrons_tried_in_either_method": [0], "starts": {"HSE06": 1, "r²SCAN": 7}, "largest_force_ev_per_angstrom": 0.01, "relaxed_positions_of_atoms_that_moved_over_0.15_angstrom": {"N3": [7.91, 3.33, 2.41], "N7": [0.32, 0.65, 9.78], "N41": [8.35, 2.12, 9.74], "O48": [5.35, 4.26, 2.87], "O60": [1.74, 1.52, 1.35], "O61": [2.86, 3.38, 2.64], "O63": [10.19, 3.78, 8.35], "Si88": [8.14, 2.99, 0.63], "Si95": [1.99, 10.99, 1.41]}}, {"charge": "0", "unpaired_electrons": 1, "carriers": "some trapped elsewhere in the film", "lowest_of_the_charges_tried_at_fermi_levels": "above 3.01 eV and below 3.50 eV", "formation_energy_in_hse06_ev": -1.12, "formation_energy_in_r2scan_ev": -1.22, "bonds_of_the_added_O": "Si at 1.72, Si at 1.74, Si at 1.89 Å", "atoms_with_most_spin": [{"atom": "Si66", "spin": 0.56, "from_the_added_atom_angstrom": 8.2, "bonds": "O at 1.59, N at 1.74, N at 1.86 Å"}, {"atom": "N11", "spin": 0.1, "from_the_added_atom_angstrom": 7.9, "bonds": "Si at 1.73, Si at 1.74, Si at 1.77 Å"}], "other_minima": [{"uncorrected_energy_over_this_in_hse06_ev": 0.98, "unpaired_electrons": 1, "carriers": "on or beside the defect"}, {"uncorrected_energy_over_this_in_hse06_ev": 1.78, "unpaired_electrons": 1}], "unpaired_electrons_tried_in_either_method": [1], "starts": {"HSE06": 3, "r²SCAN": 13}, "largest_force_ev_per_angstrom": 0.021, "relaxed_positions_of_atoms_that_moved_over_0.15_angstrom": {"N3": [7.9, 3.32, 2.42], "N7": [0.31, 0.64, 9.79], "N11": [9.9, 7.51, 6.75], "N21": [2.5, 10.22, 10.69], "N28": [8.0, 9.22, 8.07], "N41": [8.34, 2.13, 9.76], "O46": [5.5, 7.51, 5.8], "O57": [3.13, 6.45, 5.83], "O60": [1.76, 1.51, 1.34], "O61": [2.87, 3.37, 2.64], "O63": [10.21, 3.74, 8.36], "Si66": [0.74, 6.48, 6.63], "Si88": [8.14, 2.99, 0.65], "Si95": [1.99, 10.99, 1.42]}}, {"charge": "−1", "unpaired_electrons": 0, "carriers": "some trapped elsewhere in the film", "lowest_of_the_charges_tried_at_fermi_levels": "above 3.50 eV", "formation_energy_in_hse06_ev": 2.39, "formation_energy_in_r2scan_ev": 1.7, "correction_included_in_hse06_ev": 0.63, "bonds_of_the_added_O": "Si at 1.72, Si at 1.73, Si at 1.90 Å", "trapped_pairs": [{"what": "a pair of electrons", "mainly_on": [{"atom": "Si66", "share": 0.48, "from_the_added_atom_angstrom": 8.9, "bonds": "O at 1.62, N at 1.75 Å"}, {"atom": "N11", "share": 0.13, "from_the_added_atom_angstrom": 8.0, "bonds": "Si at 1.71, Si at 1.72, Si at 1.75 Å"}]}], "other_minima": [{"uncorrected_energy_over_this_in_hse06_ev": 0.74, "unpaired_electrons": 2}, {"uncorrected_energy_over_this_in_hse06_ev": 0.82, "unpaired_electrons": 0, "carriers": "on or beside the defect"}], "unpaired_electrons_tried_in_either_method": [0, 2], "starts": {"HSE06": 3, "r²SCAN": 31}, "largest_force_ev_per_angstrom": 0.044, "relaxed_positions_of_atoms_that_moved_over_0.15_angstrom": {"N1": [1.23, 4.38, 6.32], "N3": [7.92, 3.31, 2.42], "N7": [0.31, 0.64, 9.81], "N11": [9.82, 7.7, 6.76], "N14": [5.65, 1.2, 9.49], "N20": [7.08, 0.79, 7.66], "N21": [2.47, 10.21, 10.7], "N28": [7.92, 9.32, 8.12], "N41": [8.35, 2.13, 9.76], "O46": [5.52, 7.52, 5.81], "O48": [5.37, 4.23, 2.87], "O56": [1.5, 6.94, 7.85], "O57": [3.22, 6.38, 5.86], "O60": [1.77, 1.52, 1.33], "O61": [2.89, 3.36, 2.65], "O63": [10.28, 3.65, 8.37], "Si66": [0.87, 7.27, 6.39], "Si67": [0.91, 3.14, 7.38], "Si88": [8.17, 2.98, 0.65], "Si90": [9.61, 9.05, 7.81], "Si93": [2.41, 5.03, 5.37], "Si95": [1.98, 10.99, 1.43], "Si97": [3.91, 7.86, 5.79], "Si100": [2.22, 6.49, 9.16]}}], "notes_on_the_results": {"warnings": ["In Si₃N₄, in both HSE06 and r²SCAN, a longer search lowered a few sites of defects in place of N by 2 eV or more, as the network rebonded about them, so these formation energies are the least settled."]}}